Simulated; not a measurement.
{"formula": "Ba3TiS5", "space_group": "I4/mcm", "property": "point defect", "of": {"defect": "F on S's site", "site": ["S", "4c", 0, 0, 0]}, "method": {"name": "HSE06 supercell at one k-point, with the atoms held where r²SCAN+rVV10 left them after a search in PBEsol, and corrected for its size", "program": "VASP 6.6.1, with our DFT code for the band gap and the permittivities, and pydefect 0.10.1 for the correction", "known_error": "Twenty donors' levels were 0.13 eV from measured ones on average, but the eight deeper than 0.1 eV were 0.3 off and the worst 1.2."}, "notes": ["Charges from +1 to −1 were calculated, in a supercell of 72 atoms whose images lie 11.9 Å apart. There, at one mean-value k-point, away from Γ, VASP relaxed twelve defect structures with PBEsol, and then, with r²SCAN+rVV10, the best at each charge that the defect held. A relaxation stops, often at its first step in the second functional, once it is predicted to gain under 4 meV more in the first or 8 meV in the second, and that gain is counted. One that runs out of steps may have up to 50 meV left. The size correction (after Kumagai and Oba) uses a static permittivity of 14 to 24 by axis. Of two sites it is on the one that is lowest at a charge of +1, by 0.32 eV in PBEsol. Its other charges were started only there, and on another site its levels may differ.", "Only the nearest neighbours are listed, so longer bonds may be left out.", "A shallow level's depth isn't the hybrid's own, since the model takes its mass and permittivity from the study in r²SCAN.", "The remaining notes are on the crystal's structure and ground state.", "The gap in r²SCAN+rVV10 is typically 20 to 30% too narrow, by our tests."], "caution": "Some of these results are doubtful; see the notes after them.", "values": {"host_band_gap_eV": 2.21, "stable_charges": [1, 0], "transition_levels": [{"charges": "+1/0", "above_valence_band_eV": 2.11, "below_conduction_band_eV": 0.1, "kind": "shallow donor"}]}, "structure": {"cell": {"a": 8.421, "c": 13.869}, "sites": [["Ba", "4a", 0, 0, 0.25], ["Ba", "8h", 0.1612, 0.6612, 0], ["Ti", "4b", 0, 0.5, 0.25], ["S", "4c", 0, 0, 0], ["S", "16l", 0.1492, 0.6492, 0.3478]], "relaxed_in": "r²SCAN+rVV10", "starting_structure": "a measured one from the Crystallography Open Database"}, "ground_state": {"method": "r²SCAN+rVV10", "program": "our DFT code", "energy_above_hull_meV_per_atom": 0, "magnetic_order": "none"}, "notes_on_the_results": {"notes": ["VASP then ran HSE06 on two of the defect's structures and on the perfect cell, with the atoms held. Those are the states that were stable in r²SCAN or might become so, and the hybrid hasn't tested any other charge. The valence-band top is the perfect cell's highest level, moved by r²SCAN's step from its k-point to the true top, and the gap of 2.2 eV is HSE06's by our DFT code.", "As the Fermi level rises through the gap, the defect's charge goes from +1 to 0. (+1/0) is shallow: no deeper state of its electron was found, and a hydrogen-like model with a calculated band mass of 2 free-electron masses binds it by roughly 0.1 eV. No negative state was found to be stable in the gap.", "Counting from the valence-band top, the study from r²SCAN+rVV10's energies, in the same gap, has (+1/0) shallow, about 0.1 eV from the conduction-band bottom by a hydrogen-like model.", "At a charge of +1, it has 3 Ba at 2.72 to 2.77 Å and 5 S at 3.15 to 3.90 Å, where S had 6 Ba at 3.16 to 3.47 Å and 8 S at 3.84 Å (of which 3 Ba are now 3.82 to 4.57 Å away and 3 S are now 4.12 to 4.53 Å away), and lies 1.0 Å off the site.", "In HSE06 some of the charge is in a band at a charge of 0, so that state is left out.", "At a charge of −1 the extra electrons spread widely from each of the search's usual starting structures that settled in PBEsol, whose conduction band lies too low. So four distorted starting structures were relaxed again at a k-point where that band lies 0.29 eV higher. None gave a settled structure with those electrons localised in the gap. A DX centre isn't ruled out.", "These further numbers aren't settled. A state at a charge of 0 isn't counted, since some of the charge is in a band. If it is counted, then by HSE06's own states, at +1 and 0, (+1/0) lies 0.15 eV below the conduction-band bottom. The energy of so spread an electron depends on the cell. At its one k-point, the perfect crystal's lowest empty level lies 0.09 eV above the conduction-band bottom, and the electron gains up to 0.07 eV by exchange with itself."]}, "run_times": {"this_property": ["Our DFT code, r²SCAN single point, 2 runs (18 atoms): 11 s (3×3×3 k-mesh) and 15 s (75 k-points) on 4 vCPUs (AMD EPYC).", "Our DFT code, r²SCAN single point with band energies (18 atoms, 3×3×3 k-mesh, bands at 38 k-points): 11 s on 16 vCPUs (AMD EPYC).", "Our DFT code, r²SCAN single point with band energies, 2 runs (18 atoms): 17 s (75 k-points, bands at 4 k-points) and 19 s (3×3×3 k-mesh, bands at 17 k-points) on 4 vCPUs (AMD EPYC).", "Our DFT code, HSE06 single point with band energies (18 atoms, 3×3×3 k-mesh, bands at 3 k-points): 1.9 min on 16 vCPUs (AMD EPYC).", "Our DFT code, r²SCAN DFPT Γ-point phonons, permittivity and Born charges with their ground state (18 atoms, 32 k-points, further k-points of its own for the field's response): 56 s on 16 vCPUs (AMD EPYC).", "pydefect, finite-size charge corrections, 11 runs: 2 to 3 s each on 4 vCPUs (AMD EPYC), summing to 32 s.", "Its runs, timed or not, include those on the perfect crystal, and the semilocal search for the defect's structures."]}}